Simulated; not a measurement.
{"formula": "Nb4Pt5Sn5", "space_group": "I-4", "property": "elastic stiffness", "method": {"name": "r²SCAN, from the stresses under strains of about 1% with the atoms relaxed, at 0 K", "program": "dft", "known_error": "In our tests of r²SCAN on semiconductors and insulators without moments, the bulk modulus was typically 6% from the measured one (167 crystals), and the shear modulus 4%, mostly too high (57)."}, "notes": ["The constants are the independent ones, in Voigt's notation, with x along a and y in the plane of a and b.", "The first three moduli are a polycrystal's, as Hill's means of Reuss's and Voigt's bounds, and they give the sound speeds and the Debye temperature. The hydrostatic bulk modulus is a single crystal's, in the limit of zero pressure. The minimum conductivity is Cahill's estimate of what vibrations alone would carry in the same solid fully disordered, at high temperature, and isn't the crystal's.", "An elastically stable crystal can still have unstable vibrations.", "The values leave out spin–orbit coupling.", "The remaining notes are on the crystal's structure and ground state.", "In an intermetallic compound, boride, carbide or silicide of a transition metal, the gap in r²SCAN can be too wide as well as too narrow."], "values": {"bulk_modulus_GPa": 150, "shear_modulus_GPa": 58.0, "young_modulus_GPa": 154, "poisson_ratio": 0.33, "elastically_stable": true, "elastic_constants_GPa": {"C11": 214, "C12": 110, "C13": 121, "C33": 215, "C44": 70.7, "C66": 58.7, "C16": -11.5}, "density_g_per_cm3": 10.7, "hydrostatic_bulk_modulus_GPa": 150, "bulk_modulus_bounds_GPa": [150, 150], "shear_modulus_bounds_GPa": [56.5, 59.4], "universal_anisotropy_index": 0.26, "bulk_over_shear_modulus": 2.59, "young_moduli_along_x_y_z_GPa": [130, 130, 125], "linear_compressibilities_along_x_y_z_per_TPa": [2.32, 2.32, 2.03], "longitudinal_sound_speed_km_per_s": 4.61, "transverse_sound_speed_km_per_s": 2.33, "mean_sound_speed_km_per_s": 2.61, "debye_temperature_K": 279, "minimum_lattice_thermal_conductivity_W_per_m_K": 0.67}, "structure": {"cell": {"a": 9.83, "c": 6.246}, "sites": [["Nb", "8g", 0.0985, 0.199, 0.2532], ["Pt", "2a", 0, 0, 0], ["Pt", "8g", 0.108, 0.7147, 0.4749], ["Sn", "2c", 0, 0.5, 0.25], ["Sn", "8g", 0.0873, 0.2204, 0.7589]], "relaxed_in": "r²SCAN", "starting_structure": "a calculated one from the Open Quantum Materials Database"}, "ground_state": {"method": "r²SCAN", "program": "dft", "energy_above_hull_meV_per_atom": 0, "magnetic_order": "none"}, "run_times": {"this_property": ["r²SCAN relaxation in a fixed cell for the elastic constants, 5 runs (14 atoms, 180 k-points): from 56 s (3 steps) to 2.3 min (4 steps) on 16 vCPUs, summing to 6.7 min."]}}